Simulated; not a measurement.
{"formula": "Ta2FePtSn2", "space_group": "I-42d", "property": "relaxed structure and formation energy", "method": {"name": "r²SCAN", "program": "dft", "known_error": "On alloys and other crystals with few anions or none in our tests, it missed measured formation enthalpies by 0.05 eV per atom and volumes by 1.5% on average. Its competing phases and elements may have used one too. Put on one zero, their energies agreed within 0.13 meV per atom in nine of ten, but about one magnetic run in fifty ended in another state."}, "notes": ["A learned potential took the relaxation's first steps, and DFT finished it. No distortion of lower symmetry was looked for, except any that an order of spins or orbitals brings, so the crystal may be unstable against one.", "The values with spin–orbit coupling rest on a further run, with no atom moved. All the others leave it out.", "The hull is built from a list of measured and predicted phases of these elements, in the same method. Most of those were relaxed by a learned potential and then loosely by DFT, which in a few left the potential's cell as it was.", "In our tests the cohesive energies of 22 transition metals missed by 0.4 eV per atom on average, and a compound carries its elements' errors in proportion.", "r²SCAN puts the magnetic metals Cr, Fe and Co too low in energy beside many of their compounds, so one that has been made can seem unstable, most of all where that element is among its competing phases. In our tests, the formation energies of CoSb, Co₂P, Zr₂Co, HfCo₂, FeGe, FeSi and Cr₃Si lay about 0.1 to 0.2 eV per atom above measured ones, but those of Pt's alloys with Cr or Fe (CrPt₃, FePt, FePt₃ and Fe₃Pt) lay about as far below.", "In an intermetallic compound, boride, carbide or silicide of a transition metal, the gap in r²SCAN can be too wide as well as too narrow."], "structure": {"cell": {"a": 6.107, "c": 12.094}, "sites": [["Ta", "8d", 0.2348, 0.25, 0.125], ["Fe", "4a", 0, 0, 0], ["Pt", "4b", 0, 0, 0.5], ["Sn", "8d", 0.7638, 0.25, 0.125]], "relaxed_in": "r²SCAN", "before_relaxation": {"source": "a calculated one from the Open Quantum Materials Database", "space_group": "I-42d", "cell": {"a": 6.145, "c": 12.165}, "sites": [["Ta", "8d", 0.2353, 0.25, 0.125], ["Fe", "4a", 0, 0, 0], ["Pt", "4b", 0, 0, 0.5], ["Sn", "8d", 0.7642, 0.25, 0.125]]}}, "values": {"formation_energy_eV_per_atom": -0.31, "energy_above_hull_meV_per_atom": 9, "cohesive_energy_eV_per_atom": 5.77, "band_gap_eV": 1.0, "gap_is_direct": false, "least_direct_gap_eV": 1.13, "density_g_per_cm3": 12.52, "volume_Å3_per_atom": 18.8, "magnetic_order": "none", "formation_energy_with_spin_orbit_eV_per_atom": -0.311, "band_gap_with_spin_orbit_eV": 0.95, "least_direct_gap_with_spin_orbit_eV": 1.09, "dimensions_of_bonding": 3, "is_polar": false, "nearest_neighbours_Å": {"Ta–Fe": 2.58, "Fe–Sn": 2.59, "Pt–Sn": 2.69}, "neighbours": {"Ta": "2 Fe at 2.58 Å, 2 Pt at 2.69 Å and 6 Sn at 2.88 to 3.23 Å", "Fe": "4 Ta at 2.58 Å and 4 Sn at 2.59 Å", "Pt": "4 Sn at 2.69 Å and 4 Ta at 2.69 Å", "Sn": "2 Fe at 2.59 Å, 2 Pt at 2.69 Å and 6 Ta at 2.88 to 3.23 Å"}, "lowest_mixture_of_other_formulas": [{"formula": "Ta4Pt5Sn5", "space_group": "I-4", "share_of_atoms": 0.421, "formation_energy_eV_per_atom": -0.567, "structure_is_from": "OQMD"}, {"formula": "Ta6Fe7", "space_group": "R-3m", "share_of_atoms": 0.309, "formation_energy_eV_per_atom": -0.094, "structure_is_from": "the Materials Project"}, {"formula": "Sn", "share_of_atoms": 0.183}, {"formula": "Ta13Pt3", "space_group": "Pmmm", "share_of_atoms": 0.086, "formation_energy_eV_per_atom": -0.381, "structure_is_from": "our own calculations"}], "energy_above_that_mixture_meV_per_atom": -9}, "notes_on_the_results": {"notes": ["The formation energy is relative to bcc Ta, ferromagnetic bcc Fe, fcc Pt and grey Sn.", "The crystal lies 9 meV per atom above another structure of this formula, one from our own calculations in space group R3m. That structure has a formation energy of −0.319 eV per atom and 18.8 Å³ per atom, and is listed with 6 atoms in its primitive cell. On its own mesh of k-points, that structure's gap is 1.0 eV in r²SCAN.", "No moments survive from a start with parallel spins.", "The band gap is indirect, from the zone-boundary point k = (0.5, 0.5, 0) to Γ. The least direct gap lies at Γ. Here k is in the reciprocal axes of the conventional cell."]}, "run_times": {"relaxation_and_ground_state": ["The learned potential PET-OMat, first guess at the structure, which DFT may not use (12 atoms): 8 s on 4 vCPUs (AMD EPYC).", "r²SCAN single point, 3 runs (12 atoms): from 10 s (32 k-points) to 26 s (75 k-points, spin-polarised) on 4 vCPUs (AMD EPYC), summing to 57 s.", "r²SCAN relaxation (12 atoms, 75 k-points, 6 steps): 22 s on 4 vCPUs (AMD EPYC).", "r²SCAN single point with band energies, 2 runs (12 atoms, 75 k-points): 23 s (bands at 27 k-points) and 34 s (bands at 50 k-points) on 4 vCPUs (AMD EPYC).", "r²SCAN+SOC single point with band energies (12 atoms, 32 k-points, bands at 8 k-points): 46 s on 4 vCPUs (AMD EPYC).", "Together these used 13 vCPU-minutes."]}}